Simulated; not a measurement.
{"formula": "Rb3Sc3ThTe8", "space_group": "R-3m", "property": "lattice thermal conductivity", "of": {"temperature_K": 600}, "method": {"name": "the phonons' Boltzmann equation with three-phonon, four-phonon and isotope scattering, and wave-like tunnelling between branches, on forces from r²SCAN+rVV10", "program": "The DFT code, phono3py 4.13 and FourPhonon 1.3, with our own scripts for the force constants", "known_error": "In our tests near 300 K, some in PBEsol, crystals that were too anharmonic for this method or had imaginary modes came out at 0.3 to 4 times the measured value."}, "notes": ["The crystal is taken as perfectly ordered, and any mixing of its elements on one kind of site, as in a solid solution, would usually lower the conductivity, and greatly if their masses differ widely.", "An element's sites are numbered in the order in which the structure lists them.", "Wavevectors q are in the reciprocal axes of the conventional cell.", "The vibrations are calculated without spin–orbit coupling, which can shift them with such heavy atoms.", "The remaining notes are on the crystal's structure and ground state.", "Without spin–orbit coupling, a narrow gap in r²SCAN+rVV10 of a compound of Sb, Te, Hg or Tl can be too wide as well as too narrow.", "With spin–orbit coupling a gap in r²SCAN+rVV10 is usually too narrow, so it needn't be nearer the real one than the gap without."], "caution": "Some of these results are doubtful; see the notes after them.", "structure": {"cell": {"a": 8.616, "c": 25.462}, "sites": [["Rb", "9d", 0.5, 0, 0.5], ["Sc", "9e", 0.5, 0, 0], ["Th", "3a", 0, 0, 0], ["Te", "6c", 0, 0, 0.27], ["Te", "18h", 0.1573, 0.8427, 0.6001]], "relaxed_in": "r²SCAN+rVV10", "starting_structure": "a calculated one from the Alexandria database"}, "values": {"conductivity_W_per_m_K": null}, "ground_state": {"method": "r²SCAN+rVV10", "program": "dft", "energy_above_hull_meV_per_atom": 7, "magnetic_order": "none"}, "notes_on_the_results": {"notes": ["The conductivity isn't settled, since in displacements as large as thermal motion's at 600 K the cubic forces are 30.1% of the harmonic ones, and we trust force constants of the lattice at rest only up to 30%. Its phonons' widths are on average 5.0% of their frequencies. The fitted force constants give no imaginary phonon.", "The solution itself came to 0.79 W/(m K), as a mean over directions. That and the figures below may be far off, and count as no values. In our tests, crystals that were too anharmonic mostly came out at 0.4 to 0.9 times their measured conductivities, but CuI at 4 times. The force constants were fitted to the forces in 84 randomly displaced supercells, with Born charges found by perturbation theory with r²SCAN.", "By direction, the solution came to 0.90 W/(m K) in the plane of a and b, and 0.56 along c.", "The heat capacity is 1.13 MJ/(m³ K). In displacements as large as classical thermal motion's, the cubic forces are 30% of the harmonic ones. The strongest bonds set that figure, which says little of a loosely held atom. Over all the modes, most of which carry little heat, the phonons' widths are on average 5.0% of their frequencies. Four-phonon collisions make 13% of the scattering of those that carry the heat.", "Half of the heat is carried by phonons below 37 cm⁻¹, and nine tenths below 101, in a spectrum that reaches 239 and whose widest gap runs from 142 to 154. Half is carried by free paths of over 7.7 nm, in modes that hold 2.0% of the heat capacity. Half is carried by phonons that are faster than 1.5 km/s, and half by those that live longer than 5.7 ps. These medians follow whichever modes still carry the heat, so more scattering can raise them.", "By frequency, in steps of 20 cm⁻¹ from zero, the shares of the heat are 20, 35, 19, 9, 6, 1, 1, 0, 2 and 3%, with 2% above 200. By branch, counted from the lowest at each wavevector, the first 6 carry 16, 20, 25, 3, 4 and 3%, and the other 39 together 30%.", "These are the 8 modes with the largest shares of the heat on this mesh of 441 wavevectors, each with its number of equivalent wavevectors, its frequency, speed and lifetime, and their joint share: branch 3 at q = (1/7, 0, 0), ×6, 22 cm⁻¹, 3.4 km/s, 14 ps, 5.6%; branch 1 at q = (0, 1/7, 1/3), ×6, 13 cm⁻¹, 1.7 km/s, 52 ps, 4.0%; branch 2 at q = (1/7, 0, 0), ×6, 13 cm⁻¹, 2.1 km/s, 22 ps, 3.5%; branch 3 at q = (1/7, 0, 1/3), ×6, 23 cm⁻¹, 2.9 km/s, 14 ps, 3.2%; branch 2 at q = (0, 1/7, 1/3), ×6, 13 cm⁻¹, 1.6 km/s, 29 ps, 1.9%; branch 3 at q = (0, 0, 1/3), ×2, 13 cm⁻¹, 2.8 km/s, 32 ps, 1.9%; branch 3 at q = (1/7, 1/7, 1/3), ×12, 38 cm⁻¹, 2.6 km/s, 5.8 ps, 1.8%; branch 3 at q = (1/7, 1/7, 0), ×6, 37 cm⁻¹, 3.0 km/s, 8.2 ps, 1.7%. The modes nearest Γ also stand for the longer waves that the mesh misses, so their shares, and those of the lowest frequencies, depend on the mesh.", "It would be 13% higher without four-phonon scattering, the same with one isotope of each element, and the same by relaxation times, which treat every collision as resisting the flow. Tunnelling between modes gives 24% of it, or 0.19 W/(m K), which is left out of the shares of the heat above. Our own correction for the longest sound waves, which phono3py's mesh samples poorly, gives 8% of the conductivity. In grains of 100 nm, whose walls scatter every phonon, it is 0.70 W/(m K), or 89% as much. That includes 0.19 W/(m K) of tunnelling, which was calculated again with the walls' scattering added to the modes' widths. Of the heat in those grains, tunnelling aside, half is carried below 41 cm⁻¹ and nine tenths below 123, and the lowest three branches carry 54%. With tunnelling, the conductivity within such a grain is 0.79 W/(m K) along a, 0.79 along b and 0.50 along c. Tunnelling isn't calculated again for the mean values without four-phonon scattering and with one isotope of each element, but is held at 0.19 W/(m K).", "By the fitted force constants, the lowest optical mode at Γ is 39 cm⁻¹, moving the atoms mostly perpendicular to c, with 71% of its kinetic energy on Rb and 27% on Te (27% on Te2); and the lowest mode of the waves that double the cell, at q = (0, 0, 3/2), is 24 cm⁻¹, moving the atoms mostly perpendicular to c, with 65% of its kinetic energy on Te (54% on Te2 and 11% on Te1) and 27% on Th. Under 40 cm⁻¹ the fit can be off by tens of cm⁻¹, and can hide a weak instability. A mode can be low because its atoms are heavy, so these shares needn't show which atom is held most loosely.", "At 600 K its phonons are strongly damped. Heat then also shifts their frequencies, which is left out, and can change the value by a third or more.", "A separate calculation of its harmonic spectrum, by frozen waves, found no imaginary mode at its own wavevectors."]}, "run_times": {"this_property": ["Drawing of randomly displaced supercells: 1 s on 4 vCPUs (AMD EPYC).", "r²SCAN+rVV10 single point, 88 runs: from 7 s (60 atoms, 2 k-points) to 1.9 min (75 atoms, 4 k-points) on 16 vCPUs, summing to 44 min.", "r²SCAN DFPT permittivity and Born charges with their ground state (15 atoms, 50 k-points, further k-points of its own for the field's response): 50 s on 16 vCPUs (AMD EPYC).", "phono3py and FourPhonon, phonon Boltzmann transport with three-phonon scattering and randomly sampled four-phonon processes, after a fit of force constants to given forces (15 atoms, 441 three-phonon q-points): 2.9 min on 16 vCPUs (Intel Xeon).", "Together these used 13 vCPU-hours."]}}